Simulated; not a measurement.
{"formula": "Sr2VN3", "space_group": "Cmcm", "property": "electric field gradients and quadrupole couplings", "method": {"name": "r²SCAN", "program": "dft", "known_error": "In our tests on 74 crystals, 83 quadrupole couplings of various elements lay typically 10% from the measured ones, and within 25% four times in five, though small ones can be far off."}, "notes": ["The gradients are for atoms at rest. Vzz is the tensor's principal value of largest size. A coupling is the size of eQVzz/h, for the isotope's tabulated quadrupole moment Q (Stone, IAEA, INDC(NDS)-0833, 2021). A site's number counts its element's sites in the structure's order.", "The remaining notes are on the crystal's structure and ground state.", "The gap in r²SCAN is typically 20 to 30% too narrow, by our tests."], "caution": "Some of these results are doubtful; see the notes after them.", "structure": {"cell": {"a": 11.397, "b": 6.269, "c": 5.662}, "sites": [["Sr", "8g", 0.15, 0.2712, 0.25], ["V", "4c", 0, 0.8166, 0.25], ["N", "4a", 0, 0, 0], ["N", "8g", 0.1337, 0.6712, 0.25]], "relaxed_in": "r²SCAN", "starting_structure": "a guess, made by putting other elements into a known structure and scaling its cell"}, "values": {"sites": {"Sr": {"Vzz_1e21_V_per_m2": -4.55, "asymmetry": 0.95, "isotope": "87Sr", "quadrupole_coupling_size_MHz": 33.5, "highest_NQR_line_MHz": 5.16}, "V": {"Vzz_1e21_V_per_m2": -5.29, "asymmetry": 0.5, "Vzz_axis": "along a", "isotope": "51V", "quadrupole_coupling_size_MHz": 6.65, "highest_NQR_line_MHz": 1.39}, "N1": {"Vzz_1e21_V_per_m2": 2.63, "asymmetry": 0.05, "isotope": "14N", "quadrupole_coupling_size_MHz": 1.3, "highest_NQR_line_MHz": 0.989}, "N2": {"Vzz_1e21_V_per_m2": -2.25, "asymmetry": 0.97, "isotope": "14N", "quadrupole_coupling_size_MHz": 1.11, "highest_NQR_line_MHz": 1.1}}}, "ground_state": {"method": "r²SCAN", "program": "dft", "energy_above_hull_meV_per_atom": 84, "magnetic_order": "none"}, "notes_on_the_results": {"notes": ["By Löwdin's projections, V's d orbitals hold 3.53 electrons, and dxy + dx²−y² − (dxz + dyz)/2 − dz² is −0.20, with z along the axis of Vzz. These counts move charge from anions to cations, so they compare only between sites with like neighbours, and to about 0.03 electron. A positive imbalance makes Vzz more positive, but uneven p orbitals, which aren't counted, often outweigh it.", "Where the asymmetry is near 1, Vzz's sign and axis say little.", "The remaining notes are on the crystal's structure and ground state.", "The crystal's relaxation began in space group Cmc2_1 with 12 atoms in the primitive cell, and ended within 0.03 Å of the higher symmetry of space group Cmcm.", "The crystal lies 84 meV per atom above another structure of this formula, one from the Materials Project in space group C2/c."]}, "run_times": {"this_property": ["r²SCAN single point with electric field gradients (12 atoms, 200 k-points): 25 s on 4 vCPUs (Intel Xeon).", "r²SCAN single point (12 atoms, 200 k-points): 31 s on 4 vCPUs (Intel Xeon).", "Together these used 3.7 vCPU-minutes."]}}